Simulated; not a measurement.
{"formula": "Ba3Pt8Au", "space_group": "R3m", "property": "electric field gradients and quadrupole couplings", "method": {"name": "r²SCAN", "program": "dft", "known_error": "These runs use's own PAW data, which differ from the ground state's."}, "notes": ["The gradients are for atoms at rest. Vzz is the tensor's principal value of largest size. A coupling is the size of eQVzz/h, for the isotope's tabulated quadrupole moment Q (Stone, IAEA, INDC(NDS)-0833, 2021). A site's number counts its element's sites in the structure's order.", "Spin–orbit coupling is left out, which can move the gradients at and beside Pt and Au. In our tests it moved some heavy elements' by next to nothing, and Bi's in Bi₂Se₃ by over half."], "structure": {"cell": {"a": 5.559, "c": 27.235}, "sites": [["Ba", "3a", 0, 0, 0], ["Ba", "3a", 0, 0, 0.1279], ["Ba", "3a", 0, 0, 0.5086], ["Pt", "3a", 0, 0, 0.315], ["Pt", "3a", 0, 0, 0.8157], ["Pt", "9b", 0.1661, 0.8339, 0.9011], ["Pt", "9b", 0.1684, 0.8316, 0.3965], ["Au", "3a", 0, 0, 0.6319]], "relaxed_in": "r²SCAN", "starting_structure": "a calculated one from the Alexandria database"}, "values": {"sites": {"Ba1": {"Vzz_1e21_V_per_m2": 11.9, "asymmetry": 0.0, "isotope": "137Ba", "quadrupole_coupling_size_MHz": 68.2, "highest_NQR_line_MHz": 34.1}, "Ba2": {"Vzz_1e21_V_per_m2": 0.66, "asymmetry": 0.0, "isotope": "137Ba", "quadrupole_coupling_size_MHz": 3.78, "highest_NQR_line_MHz": 1.89}, "Ba3": {"Vzz_1e21_V_per_m2": -8.02, "asymmetry": 0.0, "isotope": "137Ba", "quadrupole_coupling_size_MHz": 45.8, "highest_NQR_line_MHz": 22.9}, "Pt1": {"Vzz_1e21_V_per_m2": -15.3, "asymmetry": 0.0}, "Pt2": {"Vzz_1e21_V_per_m2": -32.9, "asymmetry": 0.0}, "Pt3": {"Vzz_1e21_V_per_m2": -22.8, "asymmetry": 0.59}, "Pt4": {"Vzz_1e21_V_per_m2": -25.3, "asymmetry": 0.66}, "Au": {"Vzz_1e21_V_per_m2": -3.08, "asymmetry": 0.0, "Vzz_axis": "along c (towards a neighbouring Ba)", "isotope": "197Au", "quadrupole_coupling_size_MHz": 40.7, "highest_NQR_line_MHz": 20.4}}}, "ground_state": {"method": "r²SCAN", "program": "dft", "energy_above_hull_meV_per_atom": 69, "magnetic_order": "none"}, "notes_on_the_results": {"notes": ["By Löwdin's projections in the DFT code, Au's d orbitals hold 9.78 electrons, and dxy + dx²−y² − (dxz + dyz)/2 − dz² is 0.00, with z along the axis of Vzz. These counts move charge from anions to cations, so they compare only between sites with like neighbours, and to about 0.03 electron. A positive imbalance makes Vzz more positive, but uneven p orbitals, which aren't counted, often outweigh it.", "The gradient at Pt1, Pt2, Pt3 and Pt4 is what is left of large parts that cancel.", "The gradient at Au is less sure than the known error says. Those of linear gold(I) were 11 to 38% too small, and those of square-planar gold(III) up to 1.9 mm/s off, most of all where the measured one is near zero.", "At Ba1, Ba2, Ba3, Pt1, Pt2, Pt3 and Pt4, a coarser mesh of k-points may change the gradient by up to a quarter, or by 0.04 × 10²¹ V/m² where it is small.", "We haven't compared a gradient at Pt1, Pt2, Pt3 and Pt4 with measurement, so the known error doesn't cover it."]}, "run_times": {"this_property": ["r²SCAN single point with electric field gradients (12 atoms, 864 k-points): 3.3 min on 4 vCPUs (Intel Xeon).", "r²SCAN single point with electric field gradients on a coarser k-mesh as a check (12 atoms, 392 k-points): 50 s on 4 vCPUs (Intel Xeon).", "r²SCAN single point (12 atoms, 392 k-points): 2.1 min on 4 vCPUs (Intel Xeon).", "Together these used 25 vCPU-minutes."]}}